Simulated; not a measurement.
{"formula": "TaSbO4", "space_group": "Pnna", "property": "barrier to an ion's migration", "of": {"ion": "Sb", "charge": 3, "mechanism": "vacancy", "path": "the easiest"}, "method": {"name": "r²SCAN in a supercell, on paths from nudged elastic bands in the learned potential PET-MAD", "program": "The DFT code, with UPET 0.3.1 and ASE 3.30 for the paths", "known_error": ""}, "notes": ["The barrier is the least energy, above the lowest form of one isolated vacancy, at which the hops that were found join into an endless path. The energy to make the vacancy, its binding to other defects, and zero-point motion are left out.", "The potential's own figures and the size corrections come from structures that the learned potential PET-MAD relaxed and DFT didn't. The potential was trained on r²SCAN, and has no notion of charge.", "Each energy has its own size correction, for the strain between the defect and its periodic copies, which the potential finds in a cell of 288 atoms. By a sum over point charges, the charge's interaction with its copies makes the barrier too high by about 2.0 eV divided by the static permittivity, which wasn't calculated.", "The search follows a limited number of forms and hops, and can miss a lower path.", "Fixed settings of the search for hops, unless a run says otherwise: BFGS relaxes the defect's forms to 0.015 eV/Å or for 150 steps, whichever comes first. Each hop is first relaxed halfway along, in up to 5 of the roomiest ways past the atoms in between. Only hops that may bear on a barrier, and a few more, get a band, by one of those ways. Another way gets one only if its middle lies below that band's top, so a lower way can be missed. A band starts with 5 to 9 images between its ends, and has springs of 1 eV/Å² and the improved tangent. FIRE moves it to 0.3 eV/Å or for 25 steps, and then, with its top image climbing and looser limits for the others, to 0.04 eV/Å or for 80 steps. A band that passes a resting place is split there. A top image that hasn't settled is then moved on its own, by BFGS. A hop is given up if its ends relax to other places, if over 0.12 eV/Å is left on its top image, or if an atom jumps over 2.2 Å between images. In a larger cell BFGS relaxes each form and saddle to 0.01 eV/Å or for 110 steps, with a saddle kept from moving along its unstable mode, or along its band if none is found. It counts as lost there if its fastest atom's distance to one of its 4 nearest neighbours changes by over 0.3 Å. Any band still running 120 minutes into the search is stopped, and so is any relaxation at 180 minutes.", "Fixed settings of the denser bands in PET-MAD: up to 12 hops that still have no saddle, and may decide the easiest path or the barrier that was asked for, get such bands from two starts, and keep the lower. Those have 7 to 35 images between their ends, whatever number the run has set, and springs of 5 eV/Å². FIRE moves them whole for up to 250 steps, and only then do their top images climb, by BFGS. They are given up 220 minutes into the search, and in this potential the search's other two limits on time are 180 minutes longer than usual.", "Fixed settings of DFT's correction of a hop: it takes up to 10 quasi-Newton steps, which start from the potential's force constants and move no atom over 0.2 Å. They end once the next is predicted to change the energy by under 0.02 eV, or 0.06 after the last that is allowed, and that change is added. A saddle whose first forces reach 0.15 eV/Å (rms) is also tested by a step off it, if any step is left.", "The values leave out spin–orbit coupling.", "The remaining notes are on the crystal's structure and ground state.", "In a wide-gap oxide of Ti, V, Nb, Ta, Mo or W, the gap in r²SCAN is typically 0 to 15% below the measured edge of absorption, by our tests."], "caution": "Some of these results are doubtful; see the notes after them.", "values": {"barrier_eV": 1.75, "path_crosses_the_crystal": "along a", "hops_calculated_in_DFT": [{"between": "two Sb sites", "length_Å": 4.11, "direction": "in the ac plane", "saddle_above_the_lowest_form_eV": 1.75}], "neighbours_of_the_moving_ion": {"at_the_limiting_saddle": "2 O at 1.93 to 1.98 Å", "nearest_other_atom_there": "O at 2.76 Å", "nearest_O_there_had_they_not_moved": "1.91 to 2.07 Å", "nearest_O_when_it_is_on_its_lattice_site": "4 at 2.02 to 2.23 Å"}, "size_correction_in_the_barrier_eV": 0.09, "by_the_learned_potential_alone": {"barrier_eV": 1.78, "energies_along_the_limiting_hop_without_size_correction_eV": [0.01, 0.13, 0.94, 1.68, 0.99, 0.53, 0.45, 0.27, 0.02], "limiting_hop_bows_by_Å": 0.7}}, "structure": {"cell": {"a": 5.56, "b": 11.887, "c": 4.97}, "sites": [["Ta", "4d", 0.1236, 0.25, 0.25], ["Sb", "4c", 0.25, 0, 0.6958], ["O", "8e", 0.0808, 0.0948, 0.4165], ["O", "8e", 0.1513, 0.6991, 0.5075]], "relaxed_in": "r²SCAN", "starting_structure": "a calculated one from the Materials Project"}, "ground_state": {"method": "r²SCAN", "program": "dft", "energy_above_hull_meV_per_atom": 0, "magnetic_order": "none"}, "notes_on_the_results": {"notes": ["The supercell has 96 atoms and repeats every 11.1 Å, with the crystal's lattice held. The vacancy is made by removing Sb³⁺, against a uniform background charge, so no polaron goes with it. A real vacancy may take a lower charge than that.", "In PET-MAD the perfect supercell is slightly unstable: relaxed from small random shifts, its atoms end up to 0.24 Å from their sites, and its energy falls by 0.8 meV per atom, or 0.08 eV in all. The hops are those of the distorted supercell, with one of each kind standing for the rest.", "On the potential's vacancy and saddle, r²SCAN found forces of 0.16 eV/Å (rms). Relaxing them in r²SCAN moved atoms by up to 0.06 Å. That took 1 step for the vacancy and 1 step for the saddle.", "Of 5 candidate hops, the potential has a finished band for 3. With no correction for the cell's size, it has the limiting hop's top at 1.68 eV. The lowest hops that this calculation left to the potential are one of 3.39 Å in the ac plane, with its top at 1.54 eV; one of 5.97 Å in the bc plane, at 1.97 eV. Those with no finished band include one of 4.97 Å along c, whose roughly relaxed middle lies at 2.31 eV.", "No barrier is given for all three directions, since DFT didn't settle the saddle in 10 steps from the learned potential's structure.", "In the supercell the potential has 1.68 eV for the saddle that limits its own easiest path, and on the same structures, with no atom moved, a second potential, PET-OMat, has 1.84 eV."]}, "run_times": {"this_property": ["The learned potential PET-MAD, relaxations and nudged elastic bands for a vacancy's hops, then single points of the smaller cell in PET-OMat (95 atoms, at least 3 paths, minima and saddles relaxed again with 287 atoms): 51 min on 16 vCPUs (Intel Xeon).", "The learned potential PET-MAD, finite-difference Hessian to precondition DFT's steps, 2 runs (95 atoms): 84 s each on 4 vCPUs (AMD EPYC).", "r²SCAN single point, 5 runs (95 atoms, 1 k-point, charged cell): 35 to 53 s each on 4 vCPUs (Intel Xeon), summing to 3.6 min.", "Together these used 14 vCPU-hours."]}}